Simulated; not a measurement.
{"formula": "FePt3", "space_group": "Pm-3m", "property": "a calculation that gave no result", "of": "relaxed structure and ground state", "method": {"name": "rev-vdW-DF2", "program": "VASP 6.6.1", "in_general": "The crystal is relaxed with density functional theory in VASP, a plane-wave PAW code, using rev-vdW-DF2, a nonlocal van der Waals functional, with spin. DFT starts from a learned potential's guess (PET-MAD or PET-OMat) where that lies near the starting structure, and from the starting structure too where the guess goes far. A few collinear magnetic orders are tried wherever a moment survives, and the relaxation keeps the starting symmetry unless such an order lowers it. All this is at 0 K, for perfectly ordered crystals, without zero-point energy, spin–orbit coupling or a Hubbard U. VASP gives the energies, forces and stresses, and our own optimiser moves the atoms and the cell, with the stress corrected for the finite cutoff."}, "notes": ["Its times may leave out other runs that it had begun."], "structure": {"relaxed_in": null, "starting_structure": "a measured one from the Crystallography Open Database", "before_relaxation": {"space_group": "Pm-3m", "cell": {"a": 3.864}, "sites": [["Fe", "1a", 0, 0, 0], ["Pt", "3c", 0, 0.5, 0.5]]}}, "notes_on_the_results": {"notes": ["The electrons settled in another state when the bands were calculated."]}, "run_times": {"this_calculation": ["VASP, rev-vdW-DF2 single point, 10 runs: from 20 s (4 atoms, 500 k-points, light settings) to 8.2 min (8 atoms, 384 k-points, spin-polarised) on 16 vCPUs, summing to 26 min.", "The learned potential PET-OMat, finite-difference Hessian to precondition DFT's relaxation, 3 runs: from 11 s (4 atoms) to 12 s (8 atoms) on 4 vCPUs (AMD EPYC), summing to 34 s.", "VASP, rev-vdW-DF2 relaxation, 3 runs (spin-polarised): from 2.3 min (4 atoms, 500 k-points, 3 steps) to 26 min (8 atoms, 192 k-points, 6 steps) on 16 vCPUs (AMD EPYC), summing to 33 min.", "VASP, rev-vdW-DF2 single point with band energies, 3 runs (8 atoms, 384 k-points, bands at 121 k-points, spin-polarised): 5.9 to 10 min each on 16 vCPUs (AMD EPYC), summing to 25 min.", "Together these used 22 vCPU-hours."]}}